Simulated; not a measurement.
{"formula": "KNa3Al4Ge4O16", "space_group": "P2_1", "property": "band gap", "method": {"name": "HSE06, without phonons or spin–orbit coupling, but for the values that name the coupling", "program": "dft", "known_error": "In our tests on crystals other than halides to which it gave 4 to 6 eV, HSE06 missed 14 measured band gaps by 0.4 eV on average, nearly always too narrow, and 28 edges of absorption by as much, either way."}, "structure": {"cell": {"a": 9.999, "b": 8.589, "c": 10.191, "beta": 118.79}, "sites": [["K", "2a", 0.0157, -0.0009, 0.0093], ["Na", "2a", 0.0104, 0.5028, 0.4345], ["Na", "2a", 0.4294, 0.0009, 0.4536], ["Na", "2a", 0.4345, 0.5024, 0.0026], ["Al", "2a", 0.0898, 0.8146, 0.3452], ["Al", "2a", 0.2477, 0.8105, 0.9027], ["Al", "2a", 0.318, 0.3208, 0.2384], ["Al", "2a", 0.3517, 0.3121, 0.6639], ["Ge", "2a", 0.0893, 0.1901, 0.344], ["Ge", "2a", 0.2467, 0.1941, 0.901], ["Ge", "2a", 0.3182, 0.6828, 0.2402], ["Ge", "2a", 0.352, 0.693, 0.6654], ["O", "2a", 0.0204, 0.0029, 0.3437], ["O", "2a", 0.0539, 0.819, 0.7712], ["O", "2a", 0.0541, 0.1847, 0.7694], ["O", "2a", 0.1666, 0.2676, 0.5239], ["O", "2a", 0.1674, 0.7351, 0.525], ["O", "2a", 0.2242, 0.1743, 0.2821], ["O", "2a", 0.2244, 0.8303, 0.2817], ["O", "2a", 0.262, 0.3113, 0.0473], ["O", "2a", 0.2579, 0.5019, 0.2691], ["O", "2a", 0.2655, 0.6928, 0.0502], ["O", "2a", 0.3089, 0.0032, 0.957], ["O", "2a", 0.3615, 0.2837, 0.8384], ["O", "2a", 0.3622, 0.7197, 0.8395], ["O", "2a", 0.4026, 0.5031, 0.6494], ["O", "2a", 0.4838, 0.8129, 0.6487], ["O", "2a", 0.485, 0.1954, 0.6446]], "relaxed_in": "r²SCAN", "starting_structure": "a measured one from the Crystallography Open Database"}, "values": {"band_gap_eV": 5.77, "gap_type": "direct", "valence_top_at": "Γ", "conduction_bottom_at": "Γ", "least_direct_gap_eV": 5.77, "band_gap_with_spin_orbit_eV": 5.77}, "ground_state": {"method": "r²SCAN", "program": "dft", "energy_above_hull_meV_per_atom": 3, "band_gap_eV": 4.62, "magnetic_order": "none"}, "notes_on_the_results": {"notes": ["Spin–orbit coupling doesn't change the gap in r²SCAN on this structure, and so is taken not to change HSE06's."]}, "run_times": {"this_property": ["HSE06 single point with band energies (56 atoms, 8 k-points, bands at 4 k-points): 41 s on 32 vCPUs (AMD EPYC).", "r²SCAN+SOC single point with band energies (56 atoms, 16 k-points, with a search for the band edges over many further k-points): 5.8 min on 16 vCPUs (AMD EPYC).", "Together these used 1.9 vCPU-hours.", "Of these, the runs added for a study of the band edges with spin–orbit coupling (methods run: r²SCAN+SOC) used 94 vCPU-minutes.", "A calculation may also rest on runs that weren't added for it."]}}